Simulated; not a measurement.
{"what": "The passage of one Mo atom through monolayer 1H-MoS₂ with one S vacancy in the upper face, at 4% biaxial tension.", "series": ["Metals through monolayer 1H-MoS₂ with one S vacancy in the upper face, at 4% biaxial tension (the metal changes)", "Mo through monolayer 1H-MoS₂ with one S vacancy in the upper face, under biaxial tension (the strain changes)"], "method": "Plane-wave PAW DFT in our DFT code, with a smooth cutoff about 450 eV, Gaussian smearing of 0.01 eV, a dipole correction and a search for lower electronic states at each minimum and top. Structures, and every value that names no other method, are from r²SCAN+rVV10 on Γ alone, at its own lattice constant. The values of HSE06+rVV10, rev-vdW-DF2, RPBE are single points at those structures, and not their own minima or saddles. HSE06's rVV10 has our DFT code's own fitted damping. RPBE has no dispersion. Each value under energies includes the change that r²SCAN+rVV10 gave on a Γ-centred 3×3 k-mesh. The periodic cell is neutral, with one guest, and the sheet free-standing, with no substrate, metal film or field. Energies are static, with no zero-point or thermal terms, and with collinear spin and no spin–orbit coupling.", "search": "The learned potential PET-MAD-S 1.6 proposed the structures: it dropped the atom on up to ten spots of each face (or of one, where they're alike) and put it at 16 random places in the sheet, all within 2.5 Å of the defect's middle, and relaxed 15 ways through, of which 3 had their minima relaxed in DFT. The minima and tops given here were then relaxed in r²SCAN+rVV10, with every atom free and the cell fixed, the tops by a climbing elastic band. The atom was also dropped into the widest channel, and straight over the potential's best landing, in r²SCAN+rVV10 itself. The path is the lowest over all those hops, which may be joined through copies by symmetry. Hops that looked far lower than the highest weren't climbed. No path was tried on which the atom stays behind in place of one of the sheet's, so a lower route may exist.", "lab_check": "The barriers are unchecked, as we found no measured one for a metal's passage through a known opening. Against related measurements, mostly on supported sheets or bulk crystals, r²SCAN+rVV10 missed two of our marks. Taking a top under the free atom's energy plus 0.3 eV as passable, it gave 4 of 5 reported outcomes (3 of them inferred with DFT's help), but not the only one that was blocked, Au at bilayer silica. For K on graphene it gave a binding 46% (0.46 eV) stronger, and a height just over 7% lower, than those on graphite, against marks of 25% and 7%. It met our marks on 6 bond lengths in graphene's holes (1.2% off on average; 4 are EXAFS fits of N-doped carbon powders) and on adatoms' sites and magnetism (5 of 6 right, but not Co's site).", "known_errors": "The search can miss a lower path or minimum. A second one, with other random starts and twice the effort, moved 5 of 58 random cases' barriers by over 0.1 eV: one down by 0.4 eV (53%), and four up by 8 to 14%. Another learned potential led DFT to a barrier over 0.1 eV lower in 2 of 27 (by 4 to 5%), and to such a deeper minimum in 1 of 28 (by 7% of its binding). Cells about twice as large moved 10 barriers by 0.05 eV on average (1.5% of their mean, but 45% of the smallest), and their binding energies by up to 7%, though the cases that depend most on the k-mesh weren't among them. In 4 cases VASP, on the same structures, differed by up to 0.02 eV in the barrier (at most 8%) and up to 0.13 eV in the binding energy (29% of that one).", "definitions": "A minimum counts if the guest has pulled none of the sheet's atoms from its place and lies within 3.3 Å of the defect's axis, or else only where no other was found. A landing is the lowest such one that an atom dropped from that side relaxed into, which can lie within the sheet, or at which the proposed paths stopped at over 2.1 Å from the middle on that side, if the way from there has the same top. A barrier is the path's top over that landing, so it leaves out the energy to get away again afterwards. The binding energy is the free atom's and the empty sheet's, less that of the deepest minimum that counts, which needn't lie on the path. A height is over the sheet's middle plane, as that lies about the atom. The solid metal is bcc Mo.", "doubts": ["Some of these results are doubtful; see the notes after them."], "empty_sheet": {"cell": "Mo27S53", "unstrained_lattice_constant_A": 3.172, "faces_are_alike": false, "widest_straight_channel_radius_to_the_nuclei_A": 1.86, "cell_moment_muB": {"r²SCAN+rVV10": 0.0, "HSE06+rVV10": 0.0, "rev-vdW-DF2": 0.0, "RPBE": 0.0}, "highest_filled_and_lowest_empty_level_from_the_upper_vacuum_eV": {"r²SCAN+rVV10": [-5.86, -5.12], "HSE06+rVV10": [-6.14, -5.01]}, "about": "This is the lowest form that was found from starts near the plain cut. One whose atoms have hopped to other sites could be lower.", "largest_move_as_the_opening_relaxed_A": 0.09}, "free_atom_moment_muB": {"r²SCAN+rVV10": 6.0, "HSE06+rVV10": 6.0, "rev-vdW-DF2": 6.0, "RPBE": 6.0}, "outcome": "A trap lies on the path, out of which the atom has to climb about 2.1 eV in r²SCAN+rVV10, more than the barrier from above. In r²SCAN+rVV10 the opening holds the atom 2.6 eV more tightly than the perfect sheet does, so getting away costs more than passing.", "energies": {"barrier_from_above_eV": {"r²SCAN+rVV10": 1.89, "HSE06+rVV10": 1.41, "rev-vdW-DF2": 1.87, "RPBE": 2.12}, "barrier_from_below_eV": {"r²SCAN+rVV10": 2.14, "HSE06+rVV10": 1.74, "rev-vdW-DF2": 2.34, "RPBE": 2.37}, "binding_energy_eV": {"r²SCAN+rVV10": 4.25, "HSE06+rVV10": 4.55, "rev-vdW-DF2": 4.97, "RPBE": 3.69}, "top_over_the_free_atom_eV": {"r²SCAN+rVV10": -2.11, "HSE06+rVV10": -2.81, "rev-vdW-DF2": -2.63, "RPBE": -1.32}, "deepest_minimum_over_the_solid_metal_eV": {"r²SCAN+rVV10": 1.74}, "top_over_the_solid_metal_eV": {"r²SCAN+rVV10": 3.88}, "deepest_minimum_over_an_adatom_on_the_perfect_sheet_eV": {"r²SCAN+rVV10": -2.57, "HSE06+rVV10": -2.65, "rev-vdW-DF2": -3.01, "RPBE": -2.59}, "top_over_an_adatom_on_the_perfect_sheet_eV": {"r²SCAN+rVV10": -0.43, "HSE06+rVV10": -0.91, "rev-vdW-DF2": -0.67, "RPBE": -0.22}}, "agreement": {"barrier_from_above": "The 4 functionals span 0.71 eV (38% of r²SCAN+rVV10's value), and agree on the sign.", "binding_energy": "The 4 functionals span 1.28 eV (30% of r²SCAN+rVV10's value), and agree on the sign.", "top_over_the_free_atom": "The 4 functionals span 1.49 eV (71% of r²SCAN+rVV10's value), and agree on the sign."}, "landing_from_above": {"height_A": 1.84, "nearest_neighbours_A": {"Mo": [2.51, 2.74, 2.75]}, "guest_hirshfeld_moment_muB": 2.16, "guest_bader_charge_e": 0.55, "largest_move_of_a_sheet_atom_A": 0.16, "cell_moment_muB": {"r²SCAN+rVV10": 2.0, "HSE06+rVV10": 2.0, "rev-vdW-DF2": 2.0, "RPBE": 2.0}, "highest_filled_and_lowest_empty_level_from_the_upper_vacuum_eV": {"r²SCAN+rVV10": [-5.65, -5.07], "HSE06+rVV10": [-5.97, -4.87]}}, "landing_from_below": {"height_A": -1.15, "nearest_neighbours_A": {"S": [2.4, 2.57, 2.57], "Mo": [2.43, 2.43, 2.96, 3.17]}, "guest_hirshfeld_moment_muB": 0.0, "guest_bader_charge_e": 0.67, "largest_move_of_a_sheet_atom_A": 2.66, "cell_moment_muB": {"r²SCAN+rVV10": 0.0, "HSE06+rVV10": 0.0, "rev-vdW-DF2": 0.0, "RPBE": 0.0}, "highest_filled_and_lowest_empty_level_from_the_upper_vacuum_eV": {"r²SCAN+rVV10": [-5.86, -5.24], "HSE06+rVV10": [-6.17, -5.15]}}, "top_of_the_path": {"height_A": -1.1, "nearest_neighbours_A": {"S": [2.3, 2.38, 2.4, 2.48], "Mo": [2.37, 2.59, 2.95]}, "guest_hirshfeld_moment_muB": 0.56, "guest_bader_charge_e": 0.98, "sheet_bonds_opened": ["Mo–S from 2.44 to 3.91 Å"], "largest_move_of_a_sheet_atom_A": 1.02, "cell_moment_muB": {"r²SCAN+rVV10": 2.0, "HSE06+rVV10": 2.0, "rev-vdW-DF2": 2.0, "RPBE": 2.0}, "highest_filled_and_lowest_empty_level_from_the_upper_vacuum_eV": {"r²SCAN+rVV10": [-5.8, -5.27], "HSE06+rVV10": [-6.23, -5.2]}, "energy_of_bending_the_sheet_alone_eV": 3.73}, "path": {"about": "From above to below, in r²SCAN+rVV10, without the finer mesh. Energies count from the landing from above, and the images' include the smearing's entropy.", "steps": [{"minimum_eV": 0.0, "height_A": 1.84, "nearest_neighbours_A": {"Mo": [2.51, 2.74, 2.75]}}, {"hop": "climbed", "top_eV": 0.19, "images_height_A": [1.84, 1.82, 1.65, 1.3, 1.05], "images_eV": [0.0, 0.04, 0.13, 0.19, -0.29], "images_cell_moment_muB": [2.0, 2.0, 2.0, 0.0, 0.0]}, {"minimum_eV": -0.29, "height_A": 1.05, "nearest_neighbours_A": {"S": [2.4, 2.57, 2.57], "Mo": [2.43, 2.43, 2.96, 3.17]}}, {"hop": "climbed", "top_eV": 1.25, "images_height_A": [1.05, 1.04, 1.05, 1.03, 0.51, 0.15], "images_eV": [-0.29, 0.34, 0.07, -0.25, 1.25, 1.02], "images_cell_moment_muB": [0, 0, 0, 0, 0, 0], "its_dips_relaxed": [{"minimum_eV": -0.29, "height_A": 1.05, "nearest_neighbours_A": {"S": [2.4, 2.57, 2.57], "Mo": [2.43, 2.43, 2.96, 3.17]}}]}, {"minimum_eV": 1.02, "height_A": 0.15, "nearest_neighbours_A": {"S": [2.39, 2.44, 2.44, 2.57, 2.57], "Mo": [2.4, 2.4, 2.46]}}, {"hop": "climbed", "top_eV": 1.67, "images_height_A": [0.15, 0.1, -0.01, -0.08, -0.07], "images_eV": [1.02, 1.25, 1.67, 1.37, 0.94], "images_cell_moment_muB": [0.0, 0.0, 2.0, 0.0, 0.0]}, {"minimum_eV": 0.94, "height_A": -0.07, "nearest_neighbours_A": {"S": [2.36, 2.38, 2.49, 2.54, 2.57], "Mo": [2.53, 2.6, 2.66]}}, {"hop": "climbed", "top_eV": 1.76, "images_height_A": [-0.07, -0.26, -0.55, -0.69, -0.94], "images_eV": [0.94, 1.14, 1.76, 1.52, 1.64], "images_cell_moment_muB": [0.0, 0.0, 0.0, 0.0, 0.0], "its_dips_relaxed": [{"minimum_eV": 1.46, "height_A": -0.7, "nearest_neighbours_A": {"S": [2.29, 2.32, 2.59, 2.65], "Mo": [2.46, 2.7, 2.74]}}]}, {"minimum_eV": 1.64, "height_A": -0.94, "nearest_neighbours_A": {"S": [2.29, 2.33, 2.38, 2.65], "Mo": [2.48, 2.64, 2.97]}}, {"hop": "climbed", "top_eV": 1.8, "images_height_A": [-0.94, -0.95, -1.1, -0.8, -0.77, -0.67, -0.3, -0.17], "images_eV": [1.64, 1.58, 1.8, 1.63, 1.38, 1.31, 1.37, 1.02], "images_cell_moment_muB": [0.0, 0.0, 2.0, 2.0, 0.0, 0.0, 0.0, 0.0], "its_dips_relaxed": [{"minimum_eV": 1.58, "height_A": -0.96, "nearest_neighbours_A": {"S": [2.28, 2.33, 2.45, 2.51], "Mo": [2.34, 2.55, 2.81]}}, {"minimum_eV": 1.29, "height_A": -0.71, "nearest_neighbours_A": {"S": [2.34, 2.48, 2.48, 2.49], "Mo": [2.42, 2.47, 2.56]}}]}, {"minimum_eV": 1.02, "height_A": -0.17, "nearest_neighbours_A": {"S": [2.39, 2.44, 2.44, 2.57, 2.57], "Mo": [2.39, 2.4, 2.46]}}, {"hop": "climbed", "top_eV": 1.48, "images_height_A": [-0.17, -0.26, -0.57, -0.77, -1.11, -1.16, -1.2, -1.35], "images_eV": [1.02, 1.32, 1.37, 1.48, 0.38, -0.26, -0.03, 0.21], "images_cell_moment_muB": [0.0, 0.0, 0.0, 0.0, 0.0, 0.0, 0.0, 2.0], "its_dips_relaxed": [{"minimum_eV": -0.29, "height_A": -1.15, "nearest_neighbours_A": {"S": [2.4, 2.57, 2.57], "Mo": [2.43, 2.43, 2.97, 3.17]}}]}, {"minimum_eV": 0.21, "height_A": -1.35, "nearest_neighbours_A": {"S": [2.45], "Mo": [2.59, 2.59, 2.6]}}, {"hop": "climbed", "top_eV": 0.25, "images_height_A": [-1.35, -1.32, -1.25, -1.18, -1.15], "images_eV": [0.21, 0.25, 0.09, -0.22, -0.29], "images_cell_moment_muB": [2.0, 2.0, 0.0, 0.0, 0.0]}, {"minimum_eV": -0.29, "height_A": -1.15, "nearest_neighbours_A": {"S": [2.4, 2.57, 2.57], "Mo": [2.43, 2.43, 2.96, 3.17]}}], "crosses_this_far_from_the_axis_A": 2.2, "higher_paths_tops_eV": [1.86]}, "structures": {"about": "Cartesian positions in Å, from r²SCAN+rVV10, of the guest and of 24 of the sheet's atoms about its way.", "cell": [[14.847, 8.572, 0.0], [-14.847, 8.572, 0.0], [0.0, 0.0, 17.0]], "empty": ["Mo 3.27 -1.89 -0.02", "Mo 1.63 0.94 -0.04", "S 3.23 0.00 1.50", "S 3.29 0.02 -1.54", "Mo -1.63 0.94 -0.04", "S 0.00 0.00 -1.51", "S -1.61 2.80 1.50", "S -1.66 2.84 -1.54", "Mo 0.00 3.77 -0.02", "S 1.61 2.80 1.50", "S 1.66 2.84 -1.54", "Mo -1.64 -4.75 0.00", "Mo -3.27 -1.89 -0.02", "S -1.62 -2.80 1.50", "S -1.62 -2.86 -1.54", "Mo 1.64 -4.75 0.00", "Mo 0.00 -1.89 -0.04", "S 1.62 -2.80 1.50", "S 1.62 -2.86 -1.54", "S -4.92 -2.84 1.51", "S -4.94 -2.85 -1.52", "Mo -4.94 0.95 0.00", "S -3.23 0.00 1.50", "S -3.29 0.02 -1.54"], "landing_from_above": ["Mo 0.00 -0.28 1.74", "Mo 3.34 -1.90 -0.04", "Mo 1.65 0.93 -0.10", "S 3.24 -0.01 1.48", "S 3.35 -0.01 -1.56", "Mo -1.65 0.92 -0.10", "S 0.00 0.03 -1.64", "S -1.60 2.77 1.49", "S -1.64 2.89 -1.54", "Mo 0.00 3.81 0.00", "S 1.60 2.77 1.49", "S 1.65 2.89 -1.55", "Mo -1.65 -4.74 0.00", "Mo -3.34 -1.90 -0.04", "S -1.63 -2.73 1.45", "S -1.73 -2.89 -1.59", "Mo 1.65 -4.74 0.00", "Mo 0.00 -1.90 -0.19", "S 1.62 -2.73 1.45", "S 1.73 -2.89 -1.59", "S -4.96 -2.85 1.51", "S -5.00 -2.88 -1.53", "Mo -4.95 0.95 0.00", "S -3.24 -0.02 1.48", "S -3.35 -0.02 -1.56"], "landing_from_below": ["Mo -0.73 -0.42 -1.13", "Mo 3.32 -1.96 0.00", "Mo 1.67 0.96 -0.08", "S 3.28 0.01 1.46", "S 3.24 -0.06 -1.58", "Mo -1.90 1.28 0.16", "S -0.09 -0.05 1.15", "S -1.68 3.11 1.66", "S -1.72 2.98 -1.49", "Mo -0.03 3.85 0.00", "S 1.65 2.84 1.46", "S 1.57 2.84 -1.58", "Mo -1.62 -4.80 -0.05", "Mo -3.32 -1.92 -0.07", "S -1.72 -2.96 1.52", "S -1.58 -2.81 -1.58", "Mo 1.74 -4.87 0.03", "Mo 0.16 -2.28 0.16", "S 1.85 -3.01 1.66", "S 1.72 -2.98 -1.49", "S -4.95 -2.86 1.45", "S -4.94 -2.85 -1.60", "Mo -4.97 0.99 -0.05", "S -3.42 -0.01 1.52", "S -3.22 0.04 -1.58"], "top_of_the_path": ["Mo -1.86 -1.44 -1.25", "Mo 3.42 -1.96 -0.07", "Mo 1.88 1.08 -0.01", "S 3.34 -0.04 1.51", "S 3.39 0.01 -1.56", "Mo -1.91 1.27 -0.09", "S 0.00 -0.07 -0.61", "S -1.71 2.96 1.56", "S -1.73 3.07 -1.57", "Mo -0.03 3.84 0.01", "S 1.63 2.87 1.56", "S 1.66 2.93 -1.53", "Mo -1.55 -4.87 -0.29", "Mo -3.82 -1.78 0.04", "S -1.65 -2.70 0.86", "S -1.03 -3.36 -2.21", "Mo 1.83 -4.91 -0.10", "Mo 0.42 -2.38 -0.48", "S 1.75 -2.97 1.38", "S 2.14 -3.13 -1.79", "S -5.14 -2.95 1.65", "S -5.22 -2.85 -1.52", "Mo -5.10 1.05 0.06", "S -3.43 0.13 1.51", "S -3.56 0.19 -1.60"]}, "notes_on_the_results": {"doubts": ["The top is a crossing of two electronic states, and not a smooth saddle. Other functionals would put that crossing elsewhere, so their single points there are probably too low.", "Another proposed path gave no reliable top, and could be lower."]}, "run_times": ["relaxation with r²SCAN+rVV10 in our DFT code (3 atoms): 6 s on 8 vCPUs (AMD EPYC).", "starting structures, relaxed by the learned potential PET-MAD-S 1.6 (80 atoms): 50 s on 4 vCPUs (AMD EPYC).", "r²SCAN+rVV10 relaxations in our DFT code, with searches for lower electronic states, 40 runs (80 to 81 atoms): 116 to 1,893 s each on 16 vCPUs (AMD EPYC, Intel Xeon).", "a search for resting places and paths, by the learned potential PET-MAD-S 1.6 (81 atoms): 1,983 s on 8 vCPUs (AMD EPYC).", "r²SCAN+rVV10 climbing elastic band in our DFT code, with a search for lower electronic states at its top, 18 runs (81 atoms): 409 to 7,671 s each on 16 vCPUs (AMD EPYC, Intel Xeon).", "single points in our DFT code, with searches for lower electronic states, by r²SCAN+rVV10, rev-vdW-DF2, RPBE, 5 runs (1 to 81 atoms): 29 to 1,891 s each on 16 vCPUs (AMD EPYC, Intel Xeon).", "HSE06+rVV10 single point in our DFT code, started from r²SCAN+rVV10's, with searches for lower electronic states, 3 runs (81 atoms): 31 to 93 s each on one H100.", "single points in our DFT code, with searches for lower electronic states, by r²SCAN+rVV10 (80 atoms): 205 s on 16 vCPUs (AMD EPYC).", "HSE06+rVV10 single point in our DFT code, started from r²SCAN+rVV10's, with searches for lower electronic states, 2 runs (1 to 80 atoms): 16 to 89 s each on one H200.", "r²SCAN+rVV10 relaxation of the solid metal in our DFT code (1 atoms): 9 s on 8 vCPUs (AMD EPYC)."]}